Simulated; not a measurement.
{"formula": "Co2CuGe2", "space_group": "Pmma", "property": "plasma frequency and Fermi velocity", "method": {"name": "r²SCAN", "program": "The DFT code and BoltzTraP2 26.3.1", "known_error": "In our tests on 28 metals, its plasma frequencies missed the measured ones by 13% in the median and were mostly too high, most of all in the magnets Fe and FeSn, at 1.7 and 2.6 times the measured."}, "notes": ["BoltzTraP2 interpolated the bands from 260 irreducible k-points. The sums over the Fermi surface are at 300 K, without spin–orbit coupling. The plasma frequency is Drude's, unscreened. All electrons are taken to have one mean free path λ, which isn't calculated. Correlations that make electrons heavier are left out.", "These are the figures of the magnetic order that is given, and can change much with that order.", "The remaining notes are on the crystal's structure and ground state.", "r²SCAN puts the magnetic metals Cr, Fe and Co too low in energy beside many of their compounds, so one that has been made can seem unstable, most of all where that element is among its competing phases.", "r²SCAN can give a metal moments that are too large, or that the real one lacks, and can choose the wrong order."], "structure": {"cell": {"a": 4.96, "b": 3.831, "c": 6.626}, "sites": [["Co", "2a", 0, 0, 0], ["Co", "2e", 0.25, 0, 0.3413], ["Cu", "2d", 0, 0.5, 0.5], ["Ge", "2e", 0.25, 0, 0.6968], ["Ge", "2f", 0.25, 0.5, 0.1217]], "relaxed_in": "r²SCAN", "starting_structure": "a calculated one from the Materials Project"}, "values": {"plasma_frequency_eV": 4.72, "rms_fermi_velocity_1e5_m_per_s": 5.12, "resistivity_times_mean_free_path_1e-16_ohm_m2": 11.7, "lowest_plasma_frequency_eV": 3.03, "highest_plasma_frequency_eV": 6.41, "resistivity_times_mean_free_path_along_best_axis_1e-16_ohm_m2": 6.52, "resistivity_times_mean_free_path_along_worst_axis_1e-16_ohm_m2": 28.1, "spin_polarisation_of_current_percent": 5}, "ground_state": {"method": "r²SCAN", "program": "dft", "energy_above_hull_meV_per_atom": 25, "magnetic_order": "ferromagnetic"}, "notes_on_the_results": {"notes": ["The plasma frequency is 6.41 eV along b, 4.08 along a and 3.03 along c, with a root mean square of 4.72.", "The resistivity times λ is 6.52 × 10⁻¹⁶ Ω m² along b, 14.8 along a and 28.1 along c, with a harmonic mean of 11.7.", "The mean plasma frequency is 3.41 eV for the majority spin and 3.26 eV for the minority spin, which add in squares. In these sums the two spins have 0.21 and 0.20 states per eV and atom, with root-mean-square velocities of 5.21 and 5.02 × 10⁵ m/s. With one relaxation time, the current's spin polarisation is 5%, in favour of the majority spin."]}, "run_times": {"this_property": ["r²SCAN single point with band energies, 3 runs (10 atoms, 720 k-points, spin-polarised): from 42 s (bands at 108 k-points) to 80 s (bands at 260 k-points) on 16 vCPUs (AMD EPYC), summing to 3.0 min.", "BoltzTraP2, band interpolation and Boltzmann transport, 2 runs (10 atoms): 7 s (14 bands, 108 irreducible k-points) and 8 s (15 bands, 260 irreducible k-points) on 4 vCPUs (Intel Xeon).", "Together these used 49 vCPU-minutes."]}}